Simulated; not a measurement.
{"formula": "SrLuCuS3", "space_group": "Cmcm", "property": "point defect", "of": {"defect": "Lu on Cu's site"}, "method": {"name": "r²SCAN supercell at one k-point, searched from several starting structures in PBEsol, corrected for its size, and set against HSE06's band edges", "program": "VASP 6.6.1, with our DFT code for the band edges and the permittivity, and pydefect 0.10.1 for the correction"}, "notes": ["Charges from +2 to 0 were calculated, in a supercell of 60 atoms whose images lie 10.0 Å apart. There, at one mean-value k-point, away from Γ, VASP relaxed ten defect structures with PBEsol, and then, with r²SCAN, the best at each charge that the defect held. A relaxation stops, often at its first step in the second functional, once it is predicted to gain under 4 meV more in the first or 8 meV in the second, and that gain is counted. One that runs out of steps may have up to 50 meV left. The size correction (after Kumagai and Oba) uses a static permittivity of 11.7 to 17.7 by axis.", "Only the nearest neighbours are listed, so longer bonds may be left out.", "The remaining notes are on the crystal's structure and ground state.", "r²SCAN puts Cu's and Ag's filled d levels too high, so such a compound's gap is typically 0.6 to 1.1 eV too narrow, and can close."], "caution": "Some of these results are doubtful; see the notes after them.", "values": {"host_band_gap_eV": 2.27, "stable_charges": [2, 1, 0], "further_charges_may_be_stable": true, "transition_levels": [{"charges": "+2/+1", "above_valence_band_eV": 2.12, "below_conduction_band_eV": 0.15, "kind": "shallow donor"}, {"charges": "+1/0", "above_valence_band_eV": 2.23, "below_conduction_band_eV": 0.04, "kind": "shallow donor"}], "formation_energy_with_fermi_level_at_valence_band_top_eV": {"+2": 0.91, "+1": 3.02, "0": 5.25}, "formation_energy_with_fermi_level_in_mid_gap_eV": 3.17, "growth_for_these_energies": {"favours_the_defect": "most", "chemical_potentials_from_elements_at_0_K_eV": {"Lu": -4.15, "Cu": 0.0}, "in_equilibrium_with": ["elemental Cu", "solid SrS from the Materials Project", "solid SrLu₂S₄ from the Materials Project"]}, "opposite_growth": {"chemical_potentials_from_elements_at_0_K_eV": {"Lu": -5.66, "Cu": -0.2}, "in_equilibrium_with": ["solid SrS from the Materials Project", "solid CuS from the Materials Project"], "adds_to_formation_energy_eV": 1.31}}, "structure": {"cell": {"a": 3.889, "b": 12.977, "c": 10.01}, "sites": [["Sr", "4c", 0, 0.2518, 0.25], ["Lu", "4a", 0, 0, 0], ["Cu", "4c", 0, 0.5283, 0.25], ["S", "4c", 0, 0.9256, 0.25], ["S", "8f", 0, 0.3653, 0.5648]], "relaxed_in": "r²SCAN", "starting_structure": "a measured one from the Crystallography Open Database"}, "ground_state": {"method": "r²SCAN", "program": "our DFT code", "energy_above_hull_meV_per_atom": 0, "magnetic_order": "none"}, "notes_on_the_results": {"notes": ["Aligned by the mean electrostatic potential, HSE06's valence-band top lies 0.62 eV below r²SCAN's, and its conduction-band bottom 0.09 eV above r²SCAN's, whose gap is 1.56 eV with the supercell's settings. Unless it is said below, a deep level stays put while those edges move, so its depth changes by that edge's shift.", "The level (+2/+1) is shallow: no deeper state of its electron was found by a search that began in PBEsol, and a hydrogen-like model with a calculated band mass of 0.58 free-electron masses binds it by roughly 0.15 eV. The level (+1/0) is shallow: no deeper state of its electron was found by a search that began in PBEsol, and a hydrogen-like model with a calculated band mass of 0.58 free-electron masses binds it by roughly 0.038 eV.", "At a charge of +2, it has 4 S at 2.46 Å, where Cu had 4 S at 2.31 to 2.36 Å.", "No run was made at a negative charge, since the search stops where PBEsol shows no level of the defect's own for more electrons, so such a state isn't ruled out.", "The remaining notes are on the crystal's structure and ground state.", "An estimate puts this formula's other structure higher. It rests on a stored DFT result in our DFT code's r²SCAN+rVV10, shifted by a fit to the scale of our DFT code's r²SCAN. Only the shift depends on a structure that a learned potential relaxed."], "on_the_method": {"known_error": "This sort of defect wasn't checked systematically, but donors' levels deeper than 0.1 eV were 0.4 eV from measured ones on average, and anion vacancies' 0.6 eV; formation energies were 0.5 eV off for Schottky and Frenkel pairs, nearly all in halides, and a like calculation of neutral oxygen vacancies was 0.8 eV off."}}, "run_times": {"this_property": ["Our DFT code, r²SCAN single point (12 atoms, 48 k-points): 11 s on 4 vCPUs (Intel Xeon).", "Our DFT code, HSE06 single point (12 atoms, 48 k-points): 44 s on 16 vCPUs (AMD EPYC).", "Our DFT code, r²SCAN single point with band energies (12 atoms, 96 k-points, bands at 4 k-points): 18 s on 4 vCPUs (Intel Xeon).", "Our DFT code, r²SCAN DFPT Γ-point phonons, permittivity and Born charges with their ground state (12 atoms, 81 k-points, further k-points of its own for the field's response): 51 s on 16 vCPUs (AMD EPYC).", "pydefect, finite-size charge corrections, 7 runs: 2 to 4 s each on 4 vCPUs (Intel Xeon), summing to 18 s.", "Its runs, timed or not, include those on the perfect crystal, and any on an element, but not those behind its hull of competing phases."]}}